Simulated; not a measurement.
{"formula": "Ca6PuO8", "space_group": "Fm-3m", "property": "relaxed structure and formation energy", "method": {"name": "r²SCAN+U (U = 1 eV on Pu)", "program": "dft", "known_error": "On 18 oxides and halides of Np and Pu in our tests, each left out of the fit of its elements' energies, it missed measured formation enthalpies by 0.04 eV per atom on average, but, partly against estimated enthalpies, it put some halides 0.05 to 0.27 too low."}, "notes": ["A learned potential took the relaxation's first steps, and DFT finished it. No distortion of lower symmetry was looked for, except any that an order of spins or orbitals brings, so the crystal may be unstable against one.", "The values with spin–orbit coupling rest on a further run, with no atom moved and the spins started along c. All the others leave it out.", "The hull is built from a list of measured and predicted phases of these elements, in the same method. Most of those were relaxed by a learned potential and then loosely by DFT, which in a few left the potential's cell as it was.", "The energies of the metals with a U, and of O₂, F₂ and Cl₂, each have a shift that is fitted to measured formation enthalpies.", "The density takes Pu's mass number as 244.", "A label such as O1 counts that element's sites, in the structure's order.", "The formation energy is relative to fcc Ca, Pu's fitted energy and O₂'s fitted energy.", "Our list of phases has no other structure of this formula, so none was compared.", "The moments on plutonium are the spins alone, without the orbital moment, which opposes the spin and is usually as large or larger. The real moments on plutonium, and their order, may be quite different, or they may vanish.", "Plutonium has no stable isotope, so this crystal is radioactive.", "The formation energy isn't corrected for spin–orbit coupling.", "In our tests on NpO₂ and PuO₂, the gap in r²SCAN+U was 0.9 to 1.4 eV too narrow (against the measured gaps in McCleskey et al., J. Appl. Phys. 113, 013515, 2013).", "With spin–orbit coupling a gap in r²SCAN+U is usually too narrow, so it needn't be nearer the real one than the gap without.", "r²SCAN+U can choose the wrong magnetic order, or give one to a crystal that really has none."], "caution": "Some of these results are doubtful; see the notes after them.", "structure": {"cell": {"a": 9.651}, "sites": [["Ca", "24d", 0, 0.25, 0.25], ["Pu", "4a", 0, 0, 0], ["O", "8c", 0.25, 0.25, 0.25], ["O", "24e", 0.2289, 0, 0]], "relaxed_in": "r²SCAN+U (U = 1 eV on Pu)", "before_relaxation": {"source": "a calculated one from the Alexandria database", "space_group": "Fm-3m", "cell": {"a": 9.726}, "sites": [["Ca", "24d", 0, 0.25, 0.25], ["Pu", "4a", 0, 0, 0], ["O", "8c", 0.25, 0.25, 0.25], ["O", "24e", 0.2279, 0, 0]]}}, "values": {"formation_energy_eV_per_atom": -3.276, "energy_above_hull_meV_per_atom": 81, "band_gap_eV": 1.9, "gap_is_direct": false, "least_direct_gap_eV": 1.92, "density_g_per_cm3": 4.53, "volume_Å3_per_atom": 14.98, "magnetic_order": "ferromagnetic", "kind_of_order_is_decided_in_this_method": false, "net_moment_μB_per_formula_unit": 4.0, "band_gap_with_spin_orbit_eV": 1.61, "dimensions_of_bonding": 3, "is_polar": false, "nearest_neighbours_Å": {"Pu–O": 2.21, "Ca–O": 2.41}, "neighbours": {"Ca": "6 O (2 at 2.41 and 4 at 2.42 Å) [CaO₆ octahedron, angles 80 to 100°]", "Pu": "6 O at 2.21 Å [PuO₆ octahedron]", "O1": "6 Ca at 2.41 Å", "O2": "1 Pu at 2.21 Å and 4 Ca at 2.42 Å"}, "shortest_distances_of_other_pairs_Å": {"Ca–Ca": 3.41, "Ca–Pu": 3.41}, "lowest_mixture_of_other_formulas": [{"formula": "CaO", "space_group": "Fm-3m", "share_of_atoms": 0.8, "formation_energy_eV_per_atom": -3.293, "structure_is_from": "the Materials Project"}, {"formula": "PuO2", "space_group": "Fm-3m", "share_of_atoms": 0.2, "formation_energy_eV_per_atom": -3.613, "structure_is_from": "the Materials Project"}], "energy_above_that_mixture_meV_per_atom": 81}, "notes_on_the_results": {"notes": ["Another state ties with parallel spins, which are shown by convention.", "The lowest orders that were compared lie within 1 meV per magnetic atom of each other, so in this method the crystal would order only below about 10 K, if at all, unless other pairs of spins couple more strongly.", "Through its 6 O, Ca shares edges with 8 Ca and 2 Pu, and corners with 6 Ca (Ca–O–Ca 170 to 180°). Through its 6 O, Pu shares edges with 12 Ca.", "The magnetic order is undecided, since the lowest states are too close to rank with confidence.", "The gap depends on the order: in r²SCAN+U and on the same k-points, another state, with opposed spins and no net moment, has a gap that is 0.13 eV wider.", "Occupations of the f shells' natural orbitals, out of 1 for each spin, with U = 1 eV on Pu: Pu, majority 0.99 × 4, 0.21 × 3 and minority 0.12 × 3, 0.04 × 3, 0.00. These 5f orbitals are found without spin–orbit coupling, which would mix them, so the real states are combinations of them.", "The electrons with a U may settle in several states, and this is the lowest that a search found in this cell.", "The band gap is indirect, from Γ to L. Both edges of the gap belong to the majority spin. The least direct gap within one spin lies at L."]}, "run_times": {"relaxation_and_ground_state": ["The learned potential PET-OMat, first guess at the structure, which DFT may not use (15 atoms): 6 s on 4 vCPUs (AMD EPYC).", "r²SCAN+U single point, 8 runs (spin-polarised): from 12 s (15 atoms, 32 k-points, light settings) to 42 s (30 atoms, 16 k-points, light settings) on 4 vCPUs (Intel Xeon), summing to 3.1 min.", "r²SCAN+U single point (30 atoms, 108 k-points, spin-polarised): 26 s on 16 vCPUs (Intel Xeon).", "r²SCAN+U search for the lowest filling of the orbitals, 2 runs (15 atoms, 16 k-points, spin-polarised, light settings): 8 to 60 s each on 4 vCPUs (Intel Xeon).", "r²SCAN+U relaxation (15 atoms, 4×4×4 k-mesh, spin-polarised, 5 steps): 66 s on 4 vCPUs (Intel Xeon).", "r²SCAN+U single point with band energies (15 atoms, 6×6×6 k-mesh, bands at 21 k-points, spin-polarised): 15 s on 16 vCPUs (Intel Xeon).", "r²SCAN+U single point with band energies, 2 runs (15 atoms, spin-polarised): 23 s (3×3×3 k-mesh, bands at 11 k-points) and 33 s (6×6×6 k-mesh, bands at 5 k-points) on 4 vCPUs (Intel Xeon).", "r²SCAN+U+SOC single point with band energies, 2 runs (15 atoms, 3×3×3 k-mesh): 33 s (bands at 11 k-points) and 3.0 min (with a search for the band edges over many further k-points) on 16 vCPUs (Intel Xeon).", "Together these used 94 vCPU-minutes."]}}